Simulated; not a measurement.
{"formula": "K2TlGa3I6", "space_group": "C2/m", "property": "relaxed structure and formation energy", "method": {"name": "r²SCAN+rVV10", "program": "our DFT code"}, "notes": ["A learned potential took the relaxation's first steps, and DFT finished it. No distortion of lower symmetry was looked for, except any that an order of spins or orbitals brings, so the crystal may be unstable against one.", "The values with spin–orbit coupling rest on a further run, with no atom moved. All the others leave it out. In our tests on six compounds, our DFT code and VASP differed by 0.01 eV per atom on average in the coupling's effect on the formation energy.", "The hull is built from a list of measured and predicted phases of these elements, in the same method. Most of those were relaxed by a learned potential and then loosely by DFT, which in a few left the potential's cell as it was.", "Without spin–orbit coupling, which lowers free atoms of Tl, Pb, Bi and Po, the cohesive energy is too high.", "A label such as Ga1 counts that element's sites, in the structure's order.", "The formation energy is relative to bcc K, hcp Tl, α-Ga and solid I₂.", "Our list of phases has no other structure of this formula, so none was compared.", "Without spin–orbit coupling, the gap in r²SCAN+rVV10 of a halide of Tl or Pb is typically about 10% too narrow.", "With spin–orbit coupling a gap in r²SCAN+rVV10 is usually too narrow, so it needn't be nearer the real one than the gap without."], "values": {"formation_energy_eV_per_atom": -0.801, "energy_above_hull_meV_per_atom": 110, "cohesive_energy_eV_per_atom": 2.64, "band_gap_eV": 2.46, "gap_is_direct": false, "least_direct_gap_eV": 2.49, "density_g_per_cm3": 4.49, "volume_Å3_per_atom": 38.65, "magnetic_order": "none", "formation_energy_with_spin_orbit_eV_per_atom": -0.776, "band_gap_with_spin_orbit_eV": 2.28, "least_direct_gap_with_spin_orbit_eV": 2.28, "dimensions_of_bonding": 3, "is_polar": false, "nearest_neighbours_Å": {"Ga–I": 3.27, "K–I": 3.45, "Tl–I": 3.47}, "neighbours": {"K": "6 I (1 at 3.45, 4 at 3.46 and 1 at 3.47 Å) [KI₆ octahedron, angles 86 to 94°]", "Tl": "6 I (4 at 3.47 and 2 at 3.48 Å) [TlI₆ octahedron, angles 87 to 93°]", "Ga1 and Ga2": "6 I at 3.27 to 3.33 Å [GaI₆ octahedron]", "I1": "3 Ga (2 at 3.30 and 1 at 3.31 Å) and 3 K (2 at 3.46 and 1 at 3.47 Å)", "I2": "3 Ga (1 at 3.27 and 2 at 3.31 Å), 2 K at 3.46 Å and 1 Tl at 3.48 Å", "I3": "3 Ga (2 at 3.29 and 1 at 3.33 Å), 1 K at 3.45 Å and 2 Tl at 3.47 Å"}, "lowest_mixture_of_other_formulas": [{"formula": "KGaI3", "space_group": "P2_1/c", "share_of_atoms": 0.625, "formation_energy_eV_per_atom": -1.038, "structure_is_from": "OQMD"}, {"formula": "TlI", "space_group": "Cmcm", "share_of_atoms": 0.167, "formation_energy_eV_per_atom": -0.724, "structure_is_from": "the Materials Project"}, {"formula": "Ga", "share_of_atoms": 0.125}, {"formula": "KI", "space_group": "Fm-3m", "share_of_atoms": 0.083, "formation_energy_eV_per_atom": -1.693, "structure_is_from": "the Materials Project"}], "energy_above_that_mixture_meV_per_atom": 110}, "structure": {"cell": {"a": 20.898, "b": 4.762, "c": 9.596, "beta": 103.79}, "sites": [["K", "4i", 0.334, 0, 0.6669], ["Tl", "2a", 0, 0, 0], ["Ga", "2c", 0, 0, 0.5], ["Ga", "4i", 0.3325, 0, 0.1661], ["I", "4i", 0.1631, 0, 0.5938], ["I", "4i", 0.1713, 0, 0.075], ["I", "4i", 0.4963, 0, 0.2612]], "relaxed_in": "r²SCAN+rVV10", "before_relaxation": {"source": "a calculated one from the Alexandria database", "space_group": "C2/m", "cell": {"a": 21.313, "b": 4.871, "c": 9.758, "beta": 103.42}, "sites": [["K", "4i", 0.3332, 0, 0.6678], ["Tl", "2a", 0, 0, 0], ["Ga", "2c", 0, 0, 0.5], ["Ga", "4i", 0.3318, 0, 0.1667], ["I", "4i", 0.162, 0, 0.5921], ["I", "4i", 0.1706, 0, 0.0728], ["I", "4i", 0.4966, 0, 0.2612]]}}, "notes_on_the_results": {"notes": ["Through its 6 I, Tl shares edges with 2 Tl and 6 Ga, and corners with 6 Ga. Through its 6 I, Ga1 shares edges with 2 Tl and 6 Ga, and corners with 4 Tl. Through its 6 I, Ga2 shares edges with 2 Tl and 6 Ga, and a corner with 1 Tl. That count leaves out K.", "No moments survive from a start with parallel spins.", "The band gap is indirect, from a point near k = (0, 0.5, 0) to Γ. The least direct gap lies at the zone-boundary point k = (0.5, 0.5, 0). Here k is in the reciprocal axes of the conventional cell."], "on_the_method": {"known_error": "On compounds with a large volume per atom in our tests, it missed measured formation enthalpies by 0.06 eV per atom and volumes by 1.7% on average. Its competing phases and elements may have used any of our builds. Put on one zero, their energies agreed within 0.13 meV per atom in nine of ten, but about one magnetic run in fifty ended in another state."}}, "run_times": {"relaxation_and_ground_state": ["The learned potential PET-MAD, first guess at the structure, which DFT may not use (12 atoms): 16 s on 4 vCPUs (AMD EPYC).", "Our DFT code, r²SCAN+rVV10 single point, 2 runs (12 atoms): 15 s (15 k-points) and 23 s (24 k-points, spin-polarised) on 4 vCPUs (Intel Xeon).", "Our DFT code, r²SCAN+rVV10 relaxation, 2 runs (12 atoms): 16 s (96 k-points, 2 steps) and 26 s (24 k-points, 7 steps) on 16 vCPUs (Intel Xeon).", "Our DFT code, r²SCAN+rVV10 single point with band energies, 2 runs (12 atoms, 24 k-points): 13 s (bands at 47 k-points) and 15 s (bands at 75 k-points) on 16 vCPUs (Intel Xeon).", "Our DFT code, r²SCAN+rVV10 single point with band energies (12 atoms, 24 k-points, bands at 15 k-points): 29 s on 4 vCPUs (Intel Xeon).", "Our DFT code, r²SCAN+rVV10+SOC single point with band energies, 2 runs (12 atoms, 15 k-points): 14 s (with a search for the band edges over many further k-points) and 16 s (bands at 10 k-points) on 16 vCPUs (Intel Xeon).", "Together these used 32 vCPU-minutes."]}}